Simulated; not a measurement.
{"material": "amorphous SiO₂/largely crystalline HfO₂ with an oxide layer of 75% In and 25% Mg", "family": "dipole layers between amorphous silica and largely crystalline hafnia", "design": {"dopant": "Mg", "codopant": "In", "share": 75}, "added_cations_1e14_per_cm2": {"In": 5.44, "Mg": 1.81}, "method": "Learned potentials made this structure. NEP89 quenched the two films, and PET-MAD relaxed them, and then, with every mass set to 25 u, melted the middle of the stack at 5000 K, held it at 3200 K for 4.5 ps, cooled it to 1400 K in 9 ps and then to 100 K, and relaxed it. r²SCAN at 500 eV (PAW, Γ point, dipole correction) then relaxed it for up to 12 steps, towards 0.12 eV/Å. Atoms tagged 0 stayed where the potentials put them, and those tagged 2 moved as one body. The undoped stacks' and crystalline oxides' values were calculated beforehand in the DFT code, with the same PAW files. A threshold shift is the vacuum step of a blank, which is the same stack with a layer of HfO₂, less this stack's.", "check_against_measurements": "This method missed its check: for six elements, differences between mean shifts were 0.32 V off, where 0.25 was allowed and predicting no change gives 0.44. That supports a large change's direction, and not its size. The other quantities are unchecked. No measured shift was compared for In.", "limits": "There is no silicon channel, gate metal or fixed charge, and the layer was put at the interface by hand. The potentials have no explicit long-range electrostatics. PET-MAD's energies favour large dipoles more than r²SCAN's do, so it probably exaggerates differences between layers. The slab's free faces can set its gap. The melt's height is fixed by an assumed volume for each oxide, which the added thickness mostly repeats.", "note": "This is one small glass. Its step scatters from glass to glass by 0.6 to 1.2 V, depending on the layer, so only the mean of many is a prediction. A state's shares are as the DFT code divides it among the atoms, and another division would give other shares.", "zero_of_the_shifts": "The blank only adds HfO₂ to HfO₂, which should shift nothing, yet its vacuum step lies 0.26 ± 0.05 V from that of the stack with no layer, for an unknown cause. So the zero of these shifts is unsure by about that much, and those from the blank were mostly more negative than the measured ones.", "threshold_shift_of_all_cells_V": {"mean": -0.276, "standard_error": 0.065, "cells": 128, "mean_from_the_stack_with_no_layer": -0.012}, "r2SCAN": {"vacuum_step_hafnia_less_silica_eV": 0.043, "slab_gap_eV": 2.397, "highest_filled_state_shares": {"O": 0.95, "Si": 0.0, "Hf": 0.05, "In": 0.0, "Mg": 0.0}, "lowest_empty_state_shares": {"O": 0.54, "Si": 0.05, "Hf": 0.01, "In": 0.39, "Mg": 0.01}, "threshold_shift_V": -1.592, "largest_force_left_eV_per_angstrom": 0.191, "dopants": {"In": {"effective_coordination_number": 4.3, "oxygen_bond_angstrom": 2.102, "share_of_its_oxygens_on_Si": 0.83, "share_of_its_oxygens_on_Hf": 0.22}, "Mg": {"effective_coordination_number": 3.69, "oxygen_bond_angstrom": 1.984, "share_of_its_oxygens_on_Si": 0.5, "share_of_its_oxygens_on_Hf": 0.75}}, "Si_O_Si_bridges": 38, "oxygens_on_one_Si": 20, "O_O_bonds": 0}, "structure_from_the_learned_potentials": {"cell_angstrom": [10.5, 10.5, 29.0], "elements": "O O Si O O O O O O O Si O O O Si Si O O Si Si O O Si Si O O Si O Si Si O Si Si Si Si Si O Si Si O Si O Si O O O O O Si O O O O O O Si O O O O O O O Si O O Si O O O O O Hf O O Hf O O O O O Hf Hf Hf O Hf O O O O Hf O O O Hf O O Hf Hf O O O O O O O Hf O O O Hf Hf Hf O O O O O O O O Hf O O O Hf Hf Hf O Hf O Hf O O Hf O O O O Hf Hf Hf O O O In O In O O Mg O In O In O In O Mg O In O O", "tags": "0101110100101101000010010111110001110000000001010000111101111101111110002112122122111122222122111122112112122111211221212211211212222112112212211111111111111111111", "positions_angstrom": [[8.918, 8.432, 8.476], [0.035, 10.395, 13.454], [9.775, 1.052, 7.242], [7.985, 10.137, 10.25], [9.72, 8.254, 11.115], [2.92, 0.808, 11.943], [4.837, 8.443, 8.074], [10.226, 5.157, 13.966], [6.283, 1.078, 8.69], [0.777, 1.049, 6.655], [5.566, 8.639, 15.583], [5.702, 6.305, 5.646], [1.11, 10.134, 10.418], [4.985, 6.605, 10.081], [7.134, 6.383, 6.518], [9.721, 1.115, 12.866], [3.78, 4.45, 5.391], [2.109, 9.531, 5.53], [1.842, 8.138, 6.371], [5.511, 2.351, 8.044], [8.963, 6.025, 16.163], [2.535, 3.349, 7.344], [4.111, 5.93, 6.041], [8.091, 3.894, 10.561], [6.579, 3.515, 7.821], [8.108, 0.92, 13.221], [0.509, 1.085, 10.045], [4.0, 3.968, 11.955], [10.372, 6.106, 15.307], [8.562, 8.586, 10.067], [4.159, 5.885, 7.665], [8.142, 3.76, 7.543], [2.794, 3.078, 8.913], [5.266, 2.856, 14.948], [2.584, 4.601, 11.52], [10.324, 3.977, 12.861], [8.94, 2.442, 6.943], [2.239, 0.499, 6.228], [9.228, 8.556, 6.885], [8.087, 7.658, 6.116], [5.133, 6.892, 8.508], [8.111, 5.044, 6.518], [3.501, 2.99, 6.08], [4.367, 2.756, 9.113], [4.866, 2.257, 6.57], [10.159, 1.546, 11.353], [2.849, 6.98, 5.722], [6.924, 4.97, 10.858], [3.508, 9.333, 8.403], [3.264, 0.193, 7.509], [6.653, 6.576, 8.06], [2.259, 8.384, 7.94], [7.345, 7.6, 10.471], [3.979, 3.766, 14.993], [1.29, 3.844, 12.223], [2.537, 9.979, 11.184], [0.204, 7.961, 6.428], [2.468, 4.362, 9.883], [7.486, 2.366, 10.627], [5.843, 6.853, 12.501], [3.225, 10.492, 18.144], [5.213, 9.777, 16.641], [8.663, 4.085, 9.054], [6.96, 0.874, 10.191], [3.587, 9.586, 9.994], [9.216, 4.165, 11.692], [6.335, 6.473, 11.029], [1.764, 1.959, 9.493], [9.944, 2.57, 13.693], [9.102, 10.183, 6.633], [2.8, 1.732, 5.297], [9.939, 0.973, 8.862], [10.412, 8.027, 23.276], [5.278, 2.693, 19.21], [8.876, 0.414, 16.162], [6.912, 2.779, 23.278], [1.774, 5.197, 19.969], [1.665, 4.072, 23.65], [3.412, 1.304, 21.889], [3.025, 2.586, 17.756], [10.41, 9.278, 21.692], [3.412, 2.778, 23.276], [5.038, 0.952, 17.88], [10.413, 9.081, 19.59], [10.4, 7.777, 17.864], [8.733, 6.562, 18.41], [8.662, 1.633, 23.703], [3.412, 6.555, 21.891], [6.913, 6.554, 21.89], [8.66, 9.322, 23.65], [8.662, 5.442, 22.178], [0.037, 10.481, 18.126], [10.413, 6.556, 21.887], [1.661, 1.631, 23.701], [1.645, 1.258, 18.562], [5.544, 2.0, 16.292], [5.118, 10.371, 19.98], [10.392, 3.792, 19.611], [3.412, 8.028, 23.278], [5.162, 1.632, 23.702], [1.67, 10.402, 20.117], [4.681, 8.863, 14.143], [10.411, 1.305, 21.89], [1.261, 5.744, 16.1], [5.392, 7.928, 19.41], [5.162, 6.882, 23.702], [4.994, 6.52, 18.073], [6.911, 9.277, 21.694], [10.411, 4.029, 21.696], [8.182, 2.915, 16.959], [7.024, 9.277, 19.488], [8.868, 1.29, 18.114], [6.913, 8.027, 23.277], [1.606, 7.906, 19.815], [10.366, 5.288, 18.328], [5.158, 4.073, 23.651], [8.658, 4.074, 23.652], [8.69, 7.916, 19.917], [6.912, 1.305, 21.891], [8.54, 2.733, 19.623], [8.664, 6.881, 23.703], [5.162, 0.192, 22.178], [8.754, 10.476, 20.006], [0.106, 2.503, 18.047], [3.412, 4.028, 21.692], [3.436, 3.79, 19.501], [6.875, 3.931, 19.587], [1.661, 0.192, 22.175], [5.105, 5.174, 19.978], [5.162, 5.442, 22.178], [5.161, 9.322, 23.651], [8.66, 0.193, 22.177], [6.912, 4.027, 21.694], [5.293, 1.658, 13.77], [3.436, 9.055, 19.551], [1.66, 9.322, 23.648], [1.724, 2.663, 20.01], [8.558, 5.227, 20.06], [3.412, 9.276, 21.693], [10.412, 2.778, 23.278], [1.584, 6.506, 18.326], [1.661, 5.442, 22.178], [1.661, 6.882, 23.703], [5.824, 0.507, 11.338], [6.718, 3.649, 14.725], [6.252, 10.276, 13.345], [3.286, 7.668, 18.006], [0.302, 8.493, 12.784], [2.502, 6.115, 12.072], [10.292, 7.702, 14.72], [2.715, 4.132, 16.344], [6.886, 5.36, 17.997], [3.911, 7.37, 12.794], [5.436, 7.134, 16.185], [8.88, 8.858, 16.037], [2.346, 8.742, 12.246], [8.057, 1.999, 15.12], [3.387, 5.166, 17.912], [7.533, 4.643, 16.245], [7.061, 8.989, 14.85], [4.469, 2.066, 11.888], [7.679, 8.254, 17.67], [6.973, 0.453, 18.288]]}, "structure_after_r2SCAN": {"cell_angstrom": [10.5, 10.5, 29.0], "elements": "O O Si O O O O O O O Si O O O Si Si O O Si Si O O Si Si O O Si O Si Si O Si Si Si Si Si O Si Si O Si O Si O O O O O Si O O O O O O Si O O O O O O O Si O O Si O O O O O Hf O O Hf O O O O O Hf Hf Hf O Hf O O O O Hf O O O Hf O O Hf Hf O O O O O O O Hf O O O Hf Hf Hf O O O O O O O O Hf O O O Hf Hf Hf O Hf O Hf O O Hf O O O O Hf Hf Hf O O O In O In O O Mg O In O In O In O Mg O In O O", "tags": "0101110100101101000010010111110001110000000001010000111101111101111110002112122122111122222122111122112112122111211221212211211212222112112212211111111111111111111", "positions_angstrom": [[8.918, 8.432, 8.476], [-0.108, 10.377, 13.437], [9.775, 1.052, 7.242], [8.02, 10.14, 10.245], [9.75, 8.189, 11.007], [2.976, 0.951, 11.865], [4.837, 8.443, 8.074], [10.44, 5.323, 13.696], [6.283, 1.078, 8.69], [0.777, 1.049, 6.655], [5.987, 8.706, 15.322], [5.702, 6.305, 5.646], [1.152, 10.15, 10.459], [4.998, 6.597, 10.076], [7.134, 6.383, 6.518], [9.751, 1.237, 12.892], [3.78, 4.45, 5.391], [2.109, 9.531, 5.53], [1.842, 8.138, 6.371], [5.511, 2.351, 8.044], [9.308, 6.161, 15.867], [2.535, 3.349, 7.344], [4.111, 5.93, 6.041], [8.122, 3.89, 10.562], [6.579, 3.515, 7.821], [8.141, 1.221, 13.183], [0.52, 1.089, 10.047], [4.106, 4.124, 11.743], [10.69, 6.268, 15.015], [8.541, 8.573, 10.052], [4.159, 5.885, 7.665], [8.142, 3.76, 7.543], [2.794, 3.078, 8.913], [5.503, 3.131, 14.602], [2.664, 4.732, 11.384], [10.474, 4.036, 12.735], [8.94, 2.442, 6.943], [2.239, 0.499, 6.228], [9.228, 8.556, 6.885], [8.087, 7.658, 6.116], [5.133, 6.892, 8.508], [8.111, 5.044, 6.518], [3.501, 2.99, 6.08], [4.367, 2.756, 9.113], [4.866, 2.257, 6.57], [10.201, 1.561, 11.35], [2.849, 6.98, 5.722], [6.954, 4.957, 10.843], [3.508, 9.333, 8.403], [3.264, 0.193, 7.509], [6.653, 6.576, 8.06], [2.259, 8.384, 7.94], [7.31, 7.622, 10.484], [4.242, 4.054, 14.68], [1.421, 3.892, 12.06], [2.627, 10.081, 11.175], [0.204, 7.961, 6.428], [2.476, 4.432, 9.761], [7.512, 2.366, 10.596], [5.86, 6.726, 12.525], [3.626, 10.672, 17.686], [5.707, 9.858, 16.389], [8.663, 4.085, 9.054], [6.995, 0.876, 10.162], [3.625, 9.642, 9.97], [9.292, 4.158, 11.631], [6.342, 6.443, 11.037], [1.775, 1.961, 9.489], [10.161, 2.678, 13.643], [9.102, 10.183, 6.633], [2.8, 1.732, 5.297], [9.939, 0.973, 8.862], [10.859, 8.206, 22.825], [5.688, 2.877, 18.78], [9.222, 0.809, 15.887], [7.358, 2.958, 22.827], [2.208, 5.367, 19.555], [2.111, 4.252, 23.199], [3.858, 1.483, 21.438], [3.452, 2.755, 17.32], [10.857, 9.458, 21.241], [3.858, 2.957, 22.825], [5.422, 1.136, 17.55], [10.859, 9.238, 19.161], [10.871, 7.947, 17.479], [9.185, 6.752, 18.0], [9.109, 1.813, 23.252], [3.858, 6.734, 21.44], [7.36, 6.733, 21.439], [9.107, 9.502, 23.199], [9.109, 5.621, 21.727], [0.445, 10.652, 17.691], [10.859, 6.736, 21.436], [2.107, 1.811, 23.25], [2.05, 1.444, 18.1], [5.919, 2.141, 15.849], [5.518, 10.578, 19.509], [10.845, 3.987, 19.193], [3.859, 8.207, 22.827], [5.608, 1.811, 23.251], [2.101, 10.586, 19.652], [4.959, 8.973, 13.982], [10.858, 1.484, 21.439], [1.627, 5.915, 15.698], [5.809, 8.131, 19.043], [5.609, 7.061, 23.251], [5.386, 6.663, 17.794], [7.358, 9.457, 21.243], [10.858, 4.208, 21.245], [8.197, 3.342, 17.014], [7.444, 9.444, 19.042], [9.295, 1.463, 17.899], [7.36, 8.206, 22.826], [2.058, 8.082, 19.424], [10.827, 5.479, 17.911], [5.604, 4.252, 23.2], [9.105, 4.253, 23.201], [9.114, 8.102, 19.505], [7.359, 1.484, 21.44], [9.063, 2.861, 19.398], [9.111, 7.061, 23.252], [5.608, 0.371, 21.726], [9.201, 10.637, 19.563], [0.479, 2.706, 17.59], [3.858, 4.207, 21.242], [3.876, 3.96, 19.091], [7.41, 4.049, 19.009], [2.107, 0.372, 21.724], [5.518, 5.341, 19.514], [5.608, 5.622, 21.727], [5.608, 9.501, 23.2], [9.107, 0.372, 21.726], [7.358, 4.206, 21.244], [5.436, 1.934, 13.46], [3.846, 9.245, 19.115], [2.106, 9.502, 23.198], [2.146, 2.825, 19.556], [9.015, 5.372, 19.587], [3.859, 9.456, 21.242], [10.859, 2.957, 22.827], [2.023, 6.698, 17.941], [2.108, 5.622, 21.727], [2.107, 7.061, 23.252], [5.82, 0.526, 11.24], [6.949, 3.946, 14.435], [6.371, 10.524, 13.245], [3.721, 7.86, 17.585], [0.42, 8.583, 12.554], [2.565, 6.246, 11.936], [10.6, 7.856, 14.477], [2.972, 4.321, 16.023], [7.289, 5.72, 17.672], [3.998, 7.442, 12.798], [5.936, 7.17, 15.841], [9.273, 9.26, 15.592], [2.488, 8.881, 12.27], [8.084, 2.294, 15.153], [3.768, 5.341, 17.513], [7.662, 5.12, 15.844], [7.407, 9.13, 14.486], [4.52, 2.204, 11.647], [8.187, 8.533, 17.238], [7.386, 0.693, 17.926]]}, "run_times": ["melt and quench of 2 cells with the learned potential PET-MAD, 64 runs (163 atoms): 2,043 to 5,865 s each on 4 vCPUs (AMD EPYC, Intel Xeon).", "r²SCAN relaxation, 128 runs (163 atoms): 87 to 713 s each on 16 vCPUs (AMD EPYC, Intel Xeon).", "HSE06 single point, 4 runs (163 atoms): 634 to 851 s each on 16 vCPUs (AMD EPYC, Intel Xeon)."]}